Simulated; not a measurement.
{"step": "SiHN(CH3)2* → SiN(CH3)2* + H*", "face": "C54-TiSi₂(131)", "about": "Part of a network of reactions for the thermal atomic layer deposition of TiSi2 on itself. The slab was cut from the crystal at rev-vdW-DF2's lattice (a = 4.805, b = 8.267, c = 8.541 Å), and is 7.5 Å thick, with its lowest 50% of atoms held and Si and Ti outermost. In rev-vdW-DF2 its surface energy is 10% above that of the lowest face that was tried, (111), at chemical potentials midway between those of the film's equilibria with its two neighbouring solids. In rev-vdW-DF2's tests of this slab with Cl, CO and an adatom, a finer k-mesh than the energies' moved an energy of adsorption by up to 0.01 eV (0.8%), a wider cell (where the site was the same) by 0.008 eV (0.5%), and more held layers by 0.01 eV (0.7%), where the percentages are of those energies' mean size. By rev-vdW-DF2's static energies this ending would take up more Si even at the film's Si-poor limit, so a lone fragment here binds to a face that would probably be partly covered. The film is taken to be this form of the crystal, though it may grow in another, or be amorphous.", "method": "Plane-wave PAW DFT in our DFT code. rev-vdW-DF2 made the structures and vibrations, from starts that learned potentials proposed, and r²SCAN+rVV10, optB88-vdW and RPBE are single points on those structures. optB88-vdW is close kin to rev-vdW-DF2, so their agreement shows little, and RPBE has no dispersion, so it binds large fragments too weakly. A star marks what is adsorbed. Each fragment is alone in its cell on a clean face, where a film that grows is crowded and rough. Energies are electronic, with no zero-point energy unless they say so. The slab is Ti24Si48, with its lowest 36 atoms held, in a cell of 1.11 nm² by 25 Å, with a dipole correction. Its k-mesh is 2×2 shifted for structures and 3×3 shifted for energies, which are extrapolated from a Gaussian smearing of 0.2 eV. Each energy had a search for lower electronic states. rev-vdW-DF2's also tested for a magnet, and the other methods have spin only where it found one. Wavenumbers are with the slab held still, so by the reduced mass the stretch of a bond to one of its atoms is too low, by up to about half where that atom is much the lighter. Reactants and products are each at their lowest found, and apart, from runs that aren't among those timed here. Atoms count as bonded within 1.22 times the sum of their covalent radii plus 0.1 Å, and hollows of different stacking aren't told apart.", "search": "The learned potential PET-MAD began 18 scans and 40 guesses with the bonds half made, and refined the lowest, which it also tried at 24 other places. Another learned potential climbed from 32 copies of the lowest tops. DFT tried 2 of the lowest paths, and a lower one may exist. Moves between sites and conformers are taken to be faster than the step. One calculator jumped between all these structures, which is the likely cause of any warning on its trajectory's energy.", "known_errors": ["Against 15 barriers of small molecules on Ru, Rh, Ir and NiAl, derived from measurements (three are those of functionals that match molecular beams, one of them RPBE), the mean absolute error was 0.41 eV (46% of the mean size) in rev-vdW-DF2, 0.50 (55%) in r²SCAN+rVV10, 0.35 (39%) in optB88-vdW and 0.16 (18%) in RPBE. On average rev-vdW-DF2 put the 7 from the gas 0.56 eV (77%) too low, the 5 splittings on the surface 0.29 eV (31%) too low and the 3 recombinations 0.28 eV (22%) too high. In rev-vdW-DF2, 29 differences between them of over 0.2 eV (0.87 on average) were 58% off, and 86% had the right sign. So rev-vdW-DF2 missed our pass mark (0.2 eV and 25%, with differences under 50% off and 85% right in sign). RPBE met it. Trends between faces are barely tested. No measured case had a halogen, a precursor or a large ligand, or was on Mo or a silicide.", "A random 162 steps were searched again on PET-MAD alone, about three times as hard and from another seed. In rev-vdW-DF2 its top was over 0.1 eV lower (about 14% of a typical barrier) in 24, and that much higher in 11. Only 10 of the lower ones were converged saddles that lead to the products, and those were at most 0.5 eV lower.", "As a test of the program alone, VASP made r²SCAN+rVV10 single points on the same structures for 1099 steps of smaller fragments without spin. Its barriers differed from our DFT code's by a mean 0.004 eV (0.6% of their mean size), and by at most 0.03."], "outcome": "The top is a saddle that was converged on DFT's forces, with a negative curvature along its mode. DFT relaxations from its two sides gave the structures before and after it. Those could stop at 0.05 eV/Å, so either may be a shelf and no true minimum.", "top_above_the_reactants_eV": {"rev-vdW-DF2": 0.49, "r²SCAN+rVV10": 0.6, "optB88-vdW": 0.45, "RPBE": 0.53, "range": "0.15 eV, 29% of their mean size (0.15 eV without RPBE)"}, "reaction_energy_eV": {"rev-vdW-DF2": -0.03, "r²SCAN+rVV10": 0.07, "optB88-vdW": -0.04, "RPBE": 0.01, "range": "0.11 eV, of values near zero (0.11 eV without RPBE)", "signs": "differ"}, "rates": {"about": "By transition-state theory, at kT/h over the highest in free energy of the top and the two sides, with no tunnelling, diffusion or count of equivalent paths. Where two fragments meet, a constant is per site, and is to be multiplied by both coverages. The adsorbate's atoms vibrate harmonically on a rigid slab, with imaginary modes and those under 50 cm⁻¹ raised to that, which understates the entropy of what is loosely bound.", "°C": [200, 300, 400], "forward": {"rev-vdW-DF2_zero_point_change_to_the_top_eV": -0.08, "rev-vdW-DF2_prefactor_over_the_top_at_300_°C_per_s": "2.5e+13", "log10_rate_constant_per_s": {"rev-vdW-DF2": [8.9, 9.8, 10.4], "r²SCAN+rVV10": [7.8, 8.8, 9.6], "optB88-vdW": [9.4, 10.2, 10.7], "RPBE": [8.5, 9.4, 10.1], "range": [1.6, 1.4, 1.1], "range_without_RPBE": [1.6, 1.4, 1.1]}}, "backward": {"rev-vdW-DF2_zero_point_change_to_the_top_eV": -0.06, "rev-vdW-DF2_prefactor_over_the_top_at_300_°C_per_s": "1.7e+13", "log10_rate_constant_per_s": {"rev-vdW-DF2": [8.2, 9.1, 9.8], "r²SCAN+rVV10": [8.1, 9.1, 9.7], "optB88-vdW": [8.6, 9.4, 10.1], "RPBE": [8.2, 9.2, 9.8], "range": [0.5, 0.3, 0.4], "range_without_RPBE": [0.5, 0.3, 0.4]}}}, "in_rev-vdW-DF2": {"apart": {"SiHN(CH3)2*": "N to 1 Ti; Si to 3 Si and 2 Ti; H to 1 Ti", "SiN(CH3)2*": "N to 1 Ti; Si to 3 Si and 2 Ti", "H*": "H to 2 Ti"}, "along_the_path": {"before": {"eV_against_the_top_on_the_structures_mesh": -0.49, "parting_Si10–H11_Å": 1.64, "bonded": "N to 1 Ti; Si to 3 Si and 2 Ti; H to 1 Ti"}, "top": {"eV_against_the_top_on_the_structures_mesh": 0.0, "parting_Si10–H11_Å": 3.17, "bonded": "N to 1 Ti; Si to 3 Si and 2 Ti; H to 1 Ti"}, "after": {"eV_against_the_top_on_the_structures_mesh": -0.31, "parting_Si10–H11_Å": 4.2, "bonded": "N to 1 Ti; Si to 3 Si and 2 Ti; H to 1 Si and 1 Ti"}}, "at_the_top": {"bonds_to_the_slab_Å": {"N5–Ti(s)": [2.22], "Si10–Si(s)": [2.39, 2.39, 2.69], "Si10–Ti(s)": [2.76, 2.77], "H11–Ti(s)": [1.77]}, "own_bonds_Å": {"C1–N5": 1.48, "N5–C6": 1.48, "N5–Si10": 1.88}, "bader_charge_e": -0.65, "bader_charges_e": {"C1": 0.29, "N5": -1.37, "C6": 0.29, "Si10": 0.52}, "work_function_eV": {"clean": 4.38, "with_it": 4.2}, "d_band_centre_of_the_bonded_atoms_when_clean_eV": 0.95, "largest_move_of_a_slab_atom_Å": 0.21, "wavenumbers_cm-1": "83i 94 114 137 184 197 217 221 238 277 334 345 410 521 888 1011 1073 1097 1129 1202 1386 1410 1419 1430 1436 1448 1481 2906 2907 2967 2976 3007 3015", "structure_Å": "C1 0.00 0.00 2.82; H2 -0.57 -0.19 3.74; H3 1.05 0.22 3.07; H4 -0.02 -0.91 2.20; N5 -0.58 1.14 2.08; C6 -0.62 2.33 2.96; H7 -1.11 3.17 2.46; H8 0.40 2.62 3.23; H9 -1.18 2.11 3.89; Si10 -2.17 0.72 1.15; H11 -3.70 -1.99 1.74; Ti(s) 0.20 1.59 0.05; Si(s) -1.18 -0.40 -0.71; Si(s) -4.16 0.82 -0.65; Si(s) -2.41 2.77 -0.06; Ti(s) -3.38 -1.52 0.07"}}, "run_times": ["a search for a fragment's poses with the learned potential PET-MAD (83 atoms): 500 s on 16 vCPUs (AMD EPYC).", "a search for a step's saddles with the learned potential PET-MAD (83 atoms): 645 s on 16 vCPUs (AMD EPYC).", "rev-vdW-DF2 search for a saddle and its ends in our DFT code, with the learned potential PET-MAD choosing the steps (83 atoms): 1,525 s on 16 vCPUs (AMD EPYC).", "rev-vdW-DF2 relaxation of a slab in our DFT code (72 atoms): 31 s on 16 vCPUs (AMD EPYC).", "rev-vdW-DF2 single point on a slab in our DFT code, with a search for lower electronic states, 3 runs (72 to 83 atoms): 14 to 344 s each on 16 vCPUs (AMD EPYC, Intel Xeon).", "r²SCAN+rVV10 single point on a slab in our DFT code, with a search for lower electronic states, 2 runs (72 to 83 atoms): 104 to 315 s each on 16 vCPUs (AMD EPYC, Intel Xeon).", "optB88-vdW single point on a slab in our DFT code, with a search for lower electronic states, 2 runs (72 to 83 atoms): 31 to 54 s each on 16 vCPUs (AMD EPYC).", "RPBE single point on a slab in our DFT code, with a search for lower electronic states, 2 runs (72 to 83 atoms): 40 to 42 s each on 16 vCPUs (AMD EPYC, Intel Xeon).", "searches for saddles and their ends with a learned potential, and not DFT (83 atoms): 23 s on one shared H100.", "rev-vdW-DF2 force constants of an adsorbate by finite differences in our DFT code, 2 runs (83 atoms): 425 to 1,048 s each on 16 vCPUs (AMD EPYC, Intel Xeon)."]}